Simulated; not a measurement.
{"formula": "NbNiZn2", "space_group": "P4/mmm", "property": "relaxed structure and formation energy", "method": {"name": "r²SCAN", "program": "dft", "known_error": "On magnetic metals in our tests, it missed measured formation enthalpies by 0.08 eV per atom and volumes by 2% on average. Its competing phases and elements may have used any of our builds. Put on one zero, their energies agreed within 0.13 meV per atom in nine of ten, but about one magnetic run in fifty ended in another state."}, "notes": ["A learned potential took the relaxation's first steps, and DFT finished it. No distortion of lower symmetry was looked for, except any that an order of spins or orbitals brings, so the crystal may be unstable against one.", "The hull is built from a list of measured and predicted phases of these elements, in the same method. Most of those were relaxed by a learned potential and then loosely by DFT, which in a few left the potential's cell as it was.", "In our tests the cohesive energies of 22 transition metals missed by 0.4 eV per atom on average, and a compound carries its elements' errors in proportion.", "The states at the Fermi level are averaged over about 0.1 eV.", "The formation energy is relative to bcc Nb, ferromagnetic fcc Ni and hcp Zn.", "Our list of phases has no other structure of this formula, so none was compared."], "caution": "Some of these results are doubtful; see the notes after them.", "values": {"formation_energy_eV_per_atom": -0.152, "energy_above_hull_meV_per_atom": 95, "cohesive_energy_eV_per_atom": 3.66, "band_gap_eV": 0.0, "states_at_fermi_level_per_eV_per_atom": 0.53, "unenhanced_sommerfeld_coefficient_mJ_per_K2_per_mol_of_atoms": 1.25, "density_g_per_cm3": 8.54, "volume_Å3_per_atom": 13.73, "magnetic_order": "ferromagnetic", "kind_of_order_is_decided_in_this_method": true, "net_moment_μB_per_formula_unit": 0.13, "dimensions_of_bonding": 3, "is_polar": false, "nearest_neighbours_Å": {"Ni–Zn": 2.47, "Nb–Zn": 2.8}, "neighbours": {"Nb": "8 Zn at 2.80 Å and 4 Nb at 2.86 Å [cuboctahedron]", "Ni": "8 Zn at 2.47 Å and 4 Ni at 2.86 Å [distorted cuboctahedron]", "Zn": "4 Ni at 2.47 Å, 4 Nb at 2.80 Å and 5 Zn (1 at 2.85 and 4 at 2.86 Å)"}, "shortest_distances_of_other_pairs_Å": {"Nb–Ni": 3.36}, "lowest_mixture_of_other_formulas": [{"formula": "NbZn2", "space_group": "P6_3/mmc", "share_of_atoms": 0.6, "formation_energy_eV_per_atom": -0.232, "structure_is_from": "the Materials Project"}, {"formula": "NbNi5Zn2", "space_group": "I4/mmm", "share_of_atoms": 0.4, "formation_energy_eV_per_atom": -0.269, "structure_is_from": "Alexandria"}], "energy_above_that_mixture_meV_per_atom": 95}, "structure": {"cell": {"a": 2.857, "c": 6.726}, "sites": [["Nb", "1a", 0, 0, 0], ["Ni", "1b", 0, 0, 0.5], ["Zn", "2h", 0.5, 0.5, 0.2881]], "relaxed_in": "r²SCAN", "before_relaxation": {"source": "a calculated one from the Alexandria database", "space_group": "P4/mmm", "cell": {"a": 2.88, "c": 6.837}, "sites": [["Nb", "1a", 0, 0, 0], ["Ni", "1b", 0, 0, 0.5], ["Zn", "2h", 0.5, 0.5, 0.2868]]}}, "notes_on_the_results": {"notes": ["DFT often gives a metal weak moments that the real one lacks, so this one's may not be real."]}, "run_times": {"relaxation_and_ground_state": ["The learned potential PET-OMat, first guess at the structure, which DFT may not use (4 atoms): 8 s on 4 vCPUs (AMD EPYC).", "r²SCAN single point, 10 runs: from 7 s (4 atoms, 576 k-points, light settings) to 51 s (8 atoms, 288 k-points, spin-polarised, light settings) on 4 vCPUs (Intel Xeon), summing to 3.9 min.", "r²SCAN relaxation (4 atoms, 648 k-points, spin-polarised, 5 steps): 24 s on 4 vCPUs (Intel Xeon).", "r²SCAN relaxation (4 atoms, 3,888 k-points, spin-polarised, 6 steps): 33 s on 16 vCPUs (Intel Xeon).", "r²SCAN single point with band energies (4 atoms, 3,888 k-points, bands at 337 k-points, spin-polarised): 18 s on 16 vCPUs (Intel Xeon).", "Together these used 31 vCPU-minutes."]}}